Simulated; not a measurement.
{"formula": "CdZnSe2", "space_group": "P-4m2", "property": "a calculation that gave no result", "of": {"calculation": "a search for hops in a learned potential", "settings": {"ion": "Se", "by": "interstitial"}}, "method": {"name": "a search for hops in a learned potential, for the crystal as relaxed in r²SCAN+rVV10", "program": "UPET 0.3.1, and the DFT code"}, "notes": ["The remaining notes are on the crystal's structure and ground state.", "The gap in r²SCAN+rVV10 is typically 20 to 30% too narrow, by our tests."], "structure": {"cell": {"a": 4.125, "c": 5.939}, "sites": [["Cd", "1a", 0, 0, 0], ["Zn", "1c", 0.5, 0.5, 0.5], ["Se", "2g", 0, 0.5, 0.2739]], "relaxed_in": "r²SCAN+rVV10", "starting_structure": "a calculated one from the Materials Project"}, "ground_state": {"method": "r²SCAN+rVV10", "program": "dft", "energy_above_hull_meV_per_atom": 14, "magnetic_order": "none"}, "notes_on_the_results": {"notes": ["No barrier is given for interstitial Se, since the learned potential PET-MAD lets the extra Se bond to another, as a neutral atom would and an ion wouldn't, so it may have missed the ion's own hops. So DFT had no sound path to calculate. The search ran in the learned potential PET-MAD, in a supercell of 64 atoms that repeats every 11.9 Å, with the crystal's lattice held. The interstitial and its saddles were then relaxed again in a cell of 256 atoms (20.3 Å), whose energies are given. The potential has no notion of charge. The interstitial can rest in several forms. Form A is a pair of Se atoms 2.43 Å apart that share one Se site. Form B, which is 0.41 eV higher, is a pair of Se atoms 2.42 Å apart that share one Se site. Form C, which is 0.48 eV higher, is at (0.23, 0.23, 0.50), with 1 Zn at 2.28 Å and 2 Cd at 3.29 to 3.33 Å. Energies are counted from the interstitial's lowest form. The interstitial's lowest hops are one from form A to form A, in which 3 atoms move together, by 1.70, 1.32 and 1.30 Å, with its saddle at 0.40 eV; one from form B to form C, of 1.26 Å, at 0.48 eV; one from form A to form B, of 1.71 Å, at 0.53 eV; one from form B to form B, of 1.69 Å along a, at 0.66 eV; one from form B to form B, in which 2 atoms move, but not in step, by 1.98 and 1.02 Å, at 0.71 eV. Of 40 candidate hops, 11 were followed to a saddle, and 5 of those proved to be several hops in a row. As the potential relaxes them, without DFT, the hops that it followed to a saddle cross the crystal along a, or along a like direction in a separate row at 0.40 eV. That figure doesn't count as a value. Every barrier, place, length and energy here, but the perfect crystal's, comes from structures that the learned potential relaxed and DFT didn't. In the supercell the potential has 0.40 eV for the saddle that limits its own easiest path, and on the same structures, with no atom moved, a second potential, PET-OMat, has 0.32 eV.", "The remaining notes are on the crystal's structure and ground state.", "Another structure of this formula, one built by analogy in space group I-42d, lies 10 meV per atom below the crystal."]}, "run_times": {"this_calculation": ["The learned potential PET-MAD, relaxations and nudged elastic bands for an interstitial's hops, then single points of the smaller cell in PET-OMat (65 atoms, at least 11 paths, minima and saddles relaxed again with 257 atoms): 23 min on 16 vCPUs (AMD EPYC)."]}}